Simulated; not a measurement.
{"formula": "La6Mg2FeCo", "space_group": "R3m", "property": "Bader charges", "method": {"name": "r²SCAN, with Bader's analysis of the density", "program": "our DFT code", "known_error": "In our tests on over 100 crystals, our DFT code's and VASP's mean charges of an element differed by 0.01 e in the median, and by about 0.3 e at most, in perchlorates, where our DFT code's match a calculation with all the electrons."}, "notes": ["Sites are numbered by element in the order of the structure's list, and are given only where an element's atoms differ by 0.05 e or more.", "A Bader charge is not an oxidation state: in a salt it's usually smaller, and in an alloy it also counts how the atoms share the space.", "Our own script averages the atoms' charges, and gives any maximum of the density on a bond between two like atoms of a non-metal or metalloid to those atoms.", "Electrons between the atoms, as in an electride, count as an atom's unless the density has a maximum there.", "The remaining notes are on the crystal's structure and ground state.", "r²SCAN puts the magnetic metals Cr, Fe and Co too low in energy beside many of their compounds, so one that has been made can seem unstable, most of all where that element is among its competing phases."], "values": {"mean_charges_e": {"La": 0.77, "Mg": -1.01, "Fe": -1.23, "Co": -1.38}, "charges_of_unlike_sites_e": {"La1": 0.75, "La2": 0.8}, "mean_basin_volumes_Å3": {"La": 30.5, "Mg": 41.7, "Fe": 20.8, "Co": 21.9}}, "structure": {"cell": {"a": 7.586, "c": 18.609}, "sites": [["La", "9b", 0.1633, 0.8367, 0], ["La", "9b", 0.1675, 0.8325, 0.499], ["Mg", "3a", 0, 0, 0.1669], ["Mg", "3a", 0, 0, 0.6672], ["Fe", "3a", 0, 0, 0.9349], ["Co", "3a", 0, 0, 0.4133]], "relaxed_in": "r²SCAN", "starting_structure": "a calculated one from the Alexandria database"}, "ground_state": {"method": "r²SCAN", "program": "our DFT code", "energy_above_hull_meV_per_atom": 132, "magnetic_order": "none"}, "notes_on_the_results": {"notes": ["The remaining notes are on the crystal's structure and ground state.", "The crystal's relaxation began in space group Cm with 10 atoms in the primitive cell, and ended within 0.03 Å of the higher symmetry of space group R3m."]}, "run_times": {"this_property": ["Our DFT code, r²SCAN single point with Bader charges (10 atoms, 300 k-points): 36 s on 16 vCPUs (AMD EPYC)."]}}